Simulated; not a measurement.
{"formula": "AgInP2Se6", "space_group": "P-31c", "property": "phonon spectrum", "method": {"name": "harmonic phonons by finite displacements in r²SCAN+rVV10", "program": "The DFT code for the forces and phonopy 4.13 for the interpolation, with our own scripts for the force constants and sums", "known_error": "In our tests of r²SCAN on insulators without moments, the highest optical frequency at Γ, without any longitudinal shift, was typically 1.3% from the measured one (91 crystals) and the entropy at 298 K 1.2% (62), with nine in ten within about 6 and 4%, but one soft polar mode was 30% too low."}, "notes": ["The force constants are from frozen waves at 4 distinct wavevectors, on a superlattice that is at least 12 Å across.", "The LO–TO splitting is from Born charges and ε∞ found by perturbation theory with r²SCAN.", "The sums over the modes are given whether or not the crystal survives to each temperature, and leave out anharmonicity and thermal expansion.", "An instability between the calculated wavevectors could be missed, as could a weak one to a uniform strain.", "The Debye temperature is that of a Debye spectrum with the same mean frequency, and can lie far from the usual one, which rests on the sound waves.", "The dispersion's lines are in the reciprocal axes of the conventional cell, and run from Γ up to the wave that doubles the primitive cell. A point with * is interpolated, which is least sure for the lowest branches, and can make a real mode imaginary. At ζ = 0 the longitudinal modes have their shift for that direction.", "The remaining notes are on the crystal's structure and ground state.", "r²SCAN+rVV10 puts Cu's and Ag's filled d levels too high, so such a compound's gap is typically 0.6 to 1.1 eV too narrow, and can close."], "caution": "Some of these results are doubtful; see the notes after them.", "values": {"has_imaginary_modes": false, "highest_frequency_cm-1": 458, "optical_frequencies_at_gamma_cm-1": [23, 24, 24, 24, 40, 46, 46, 49, 49, 64, 64, 67, 67, 86, 94, 99, 99, 101, 101, 106, 108, 110, 110, 114, 114, 124, 127, 129, 129, 131, 131, 148, 151, 156, 156, 158, 158, 166, 166, 169, 169, 200, 204, 216, 217, 310, 310, 426, 426, 427, 427, 439, 439, 441, 441, 455, 457], "frequencies_at_zone_boundary_cm-1": {"A": [16, 16, 16, 16, 23, 23, 29, 29, 48, 48, 48, 48, 66, 66, 66, 66, 91, 91, 100, 100, 100, 100, 107, 107, 112, 112, 112, 112, 126, 126, 130, 130, 130, 130, 150, 150, 157, 157, 157, 157, 168, 168, 168, 168, 204, 204, 216, 216, 311, 311, 426, 426, 426, 426, 440, 440, 440, 440, 456, 456], "M": [28, 30, 38, 40, 42, 44, 44, 44, 56, 58, 62, 68, 69, 71, 86, 88, 90, 91, 92, 93, 94, 94, 104, 107, 111, 113, 116, 119, 120, 122, 133, 134, 145, 146, 147, 148, 156, 156, 157, 158, 166, 168, 170, 172, 183, 184, 213, 213, 301, 303, 441, 442, 443, 444, 446, 448, 452, 452, 457, 458], "L": [30, 30, 39, 39, 43, 43, 44, 44, 57, 57, 64, 64, 71, 71, 88, 88, 89, 89, 93, 93, 95, 95, 105, 105, 112, 112, 118, 118, 120, 120, 133, 133, 145, 145, 148, 148, 155, 155, 158, 158, 167, 167, 171, 171, 184, 184, 213, 213, 302, 302, 440, 440, 444, 444, 446, 446, 453, 453, 457, 457]}, "dispersion_cm-1": {"(ζ, 0, 0)": {"ζ = 0": [0, 0, 0, 23, 24, 24, 24, 40, 47, 47, 49, 49, 64, 67, 67, 68, 86, 94, 99, 101, 101, 106, 108, 108, 110, 114, 114, 114, 124, 127, 129, 129, 131, 131, 148, 151, 156, 158, 158, 158, 166, 169, 169, 174, 200, 204, 216, 217, 310, 310, 426, 426, 427, 438, 439, 439, 441, 446, 455, 457], "ζ = 1/4*": [16, 23, 27, 33, 37, 38, 45, 46, 52, 54, 58, 59, 68, 72, 73, 74, 86, 89, 97, 98, 101, 102, 106, 109, 109, 111, 115, 120, 120, 122, 130, 131, 137, 137, 149, 149, 156, 158, 158, 159, 165, 168, 168, 172, 194, 195, 214, 215, 305, 306, 434, 434, 437, 441, 442, 445, 445, 450, 456, 457], "ζ = 1/2": [28, 30, 38, 40, 42, 44, 44, 44, 56, 58, 62, 68, 69, 71, 86, 88, 90, 91, 92, 93, 94, 94, 104, 107, 111, 113, 116, 119, 120, 122, 133, 134, 145, 146, 147, 148, 156, 156, 157, 158, 166, 168, 170, 172, 183, 184, 213, 213, 301, 303, 441, 442, 443, 444, 446, 448, 452, 452, 457, 458]}, "(ζ, ζ, 0)": {"ζ = 0": [0, 0, 0, 23, 24, 24, 24, 40, 47, 47, 49, 49, 64, 67, 67, 68, 86, 94, 99, 101, 101, 106, 108, 108, 110, 114, 114, 114, 124, 127, 129, 129, 131, 131, 148, 151, 156, 158, 158, 158, 166, 169, 169, 174, 200, 204, 216, 217, 310, 310, 426, 426, 427, 438, 439, 439, 441, 446, 455, 457], "ζ = 1/3*": [33, 33, 38, 38, 40, 42, 47, 49, 58, 58, 65, 65, 72, 78, 78, 78, 94, 94, 96, 96, 98, 98, 100, 104, 106, 106, 113, 113, 119, 119, 139, 142, 142, 142, 155, 155, 156, 156, 158, 160, 165, 165, 172, 175, 179, 179, 212, 212, 301, 301, 444, 444, 446, 446, 447, 447, 450, 452, 457, 457], "ζ = 1/2": [28, 30, 38, 40, 42, 44, 44, 44, 56, 58, 62, 68, 69, 71, 86, 88, 90, 91, 92, 93, 94, 94, 104, 107, 111, 113, 116, 119, 120, 122, 133, 134, 145, 146, 147, 148, 156, 156, 157, 158, 166, 168, 170, 172, 183, 184, 213, 213, 301, 303, 441, 442, 443, 444, 446, 448, 452, 452, 457, 458]}, "(0, 0, ζ)": {"ζ = 0": [0, 0, 0, 23, 24, 24, 24, 40, 47, 47, 49, 49, 64, 64, 67, 67, 89, 94, 99, 99, 101, 101, 106, 108, 110, 110, 114, 114, 124, 128, 129, 129, 131, 131, 148, 151, 156, 156, 158, 158, 166, 166, 169, 169, 204, 204, 216, 217, 310, 311, 426, 426, 427, 427, 439, 439, 441, 441, 455, 457], "ζ = 1/4*": [8, 8, 15, 22, 22, 24, 24, 37, 47, 47, 49, 49, 65, 65, 67, 67, 89, 93, 99, 99, 101, 101, 106, 107, 111, 111, 113, 113, 125, 127, 129, 129, 130, 130, 149, 151, 156, 156, 158, 158, 167, 167, 169, 169, 204, 204, 216, 217, 310, 311, 426, 426, 427, 427, 439, 439, 441, 441, 455, 456], "ζ = 1/2": [16, 16, 16, 16, 23, 23, 29, 29, 48, 48, 48, 48, 66, 66, 66, 66, 91, 91, 100, 100, 100, 100, 107, 107, 112, 112, 112, 112, 126, 126, 130, 130, 130, 130, 150, 150, 157, 157, 157, 157, 168, 168, 168, 168, 204, 204, 216, 216, 311, 311, 426, 426, 426, 426, 440, 440, 440, 440, 456, 456]}}, "density_of_states": {"bin_width_cm-1": 25, "percent_of_modes": [2, 12, 11, 11, 15, 9, 15, 3, 4, 0, 0, 0, 3, 0, 0, 0, 0, 12, 5]}, "mean_frequency_cm-1": 172, "mean_frequency_by_element_cm-1": {"Ag": 52, "In": 106, "P": 369, "Se": 137}, "debye_temperature_of_the_mean_frequency_K": 330, "widest_gap_cm-1": 115, "branch_groups": [{"branches": 46, "range_cm-1": [0, 204], "kinetic_energy_percent": {"Se": 69, "Ag": 13, "In": 13}}, {"branches": 2, "range_cm-1": [212, 217], "kinetic_energy_percent": {"Se": 96}}, {"branches": 2, "range_cm-1": [301, 311], "kinetic_energy_percent": {"P": 58, "Se": 41}}, {"branches": 10, "range_cm-1": [426, 458], "kinetic_energy_percent": {"P": 85, "Se": 14}}], "zero_point_energy_meV_per_atom": 32.0, "vibrational_free_energy_meV_per_atom": {"50 K": 31, "100 K": 25, "200 K": 1, "298 K": -34, "600 K": -182, "1000 K": -437}, "vibrational_entropy_J_per_K_mol_atoms": {"50 K": 6.9, "100 K": 16.1, "200 K": 29.3, "298 K": 38.1, "600 K": 54.8, "1000 K": 67.3}, "isochoric_heat_capacity_J_per_K_mol_atoms": {"50 K": 10.0, "100 K": 16.4, "200 K": 21.2, "298 K": 23.0, "600 K": 24.4, "1000 K": 24.7}, "isochoric_specific_heat_at_298_K_J_per_g_K": 0.303, "mean_on_site_force_constant_N_per_m": {"Ag": 23, "In": 98, "P": 281, "Se": 119}, "rms_displacement_along_one_axis_at_298_K_Å": {"Ag": 0.217, "In": 0.129, "P": 0.107, "Se": 0.127}, "rms_displacement_along_one_axis_at_0_K_Å": {"Ag": 0.061, "In": 0.044, "P": 0.047, "Se": 0.047}, "rms_displacement_by_axis_at_298_K_Å": {"Ag": {"c": 0.279, "perpendicular to c": 0.179}, "In": {"c": 0.157, "perpendicular to c": 0.112}, "P": {"c": 0.126, "perpendicular to c": 0.096}, "Se": {"c": 0.142, "perpendicular to c": 0.119}}}, "structure": {"cell": {"a": 6.492, "c": 13.416}, "sites": [["Ag", "2c", "1/3", "2/3", 0.25], ["In", "2a", 0, 0, 0.25], ["P", "4f", "1/3", "2/3", 0.6656], ["Se", "12i", 0.0159, 0.3373, 0.6183]], "relaxed_in": "r²SCAN+rVV10", "starting_structure": "a measured one from the Crystallography Open Database"}, "ground_state": {"method": "r²SCAN+rVV10", "program": "dft", "energy_above_hull_meV_per_atom": 0, "magnetic_order": "none"}, "notes_on_the_results": {"notes": ["The optical frequencies at Γ are without the shift of the longitudinal modes, which takes none above the highest.", "The zone's boundary is listed only where a wave doubles the cell. The softest mode there has 60% of its kinetic energy on Se, 16% on Ag and 16% on In, and moves the atoms mostly perpendicular to c.", "The displacements are rough, since they rest on long waves that slide layers, chains or molecules past one another."]}, "run_times": {"this_property": ["r²SCAN+rVV10 single point, 50 runs: from 21 s (20 atoms, 192 k-points) to 3.5 min (40 atoms, 96 k-points) on 16 vCPUs, summing to 2.0 h.", "r²SCAN DFPT permittivity and Born charges with their ground state (20 atoms, 75 k-points, further k-points of its own for the field's response): 7.2 min on 4 vCPUs (Intel Xeon 6975P-C).", "phonopy, phonon spectrum and thermal properties from given force constants (20 atoms): 5 s on 4 vCPUs (AMD EPYC).", "phonopy, phonon density of states from given force constants (20 atoms): 3 s on 4 vCPUs (AMD EPYC).", "phonopy, phonon dispersion from given force constants (20 atoms): 2 s on 4 vCPUs (AMD EPYC).", "Together these used 32 vCPU-hours."]}}